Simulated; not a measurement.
{"formula": "SrLa5F17", "space_group": "Cm", "property": "spin–orbit splittings at the band edges", "method": {"name": "r²SCAN with spin–orbit coupling", "program": "dft", "known_error": "In our tests on 11 semiconductors with no atom heavier than tellurium, r²SCAN's split-off energies were typically 5% under the measured ones (in Carrier and Wei, arXiv:cond-mat/0403409), while its gaps are usually too narrow, and its spin splittings have had only one test against measurement (Sakano et al., arXiv:1205.3005)."}, "notes": ["The bands, and so the gap, were made self-consistent with spin–orbit coupling, with no atom moved.", "Coordinates of k are in the reciprocal axes of the conventional cell.", "The remaining notes are on the crystal's structure and ground state.", "The gap of a halide in r²SCAN is typically 25 to 35% too narrow, by our tests."], "caution": "Some of these results are doubtful; see the notes after them.", "structure": {"cell": {"a": 7.11, "b": 12.585, "c": 7.345, "beta": 90.36}, "sites": [["Sr", "2a", -0.0013, 0, -0.0011], ["La", "2a", 0.3422, 0, 0.4693], ["La", "4b", 0.006, 0.3367, 0.9632], ["La", "4b", 0.3191, 0.3262, 0.4651], ["F", "2a", 0.0234, 0, 0.3502], ["F", "2a", 0.2686, 0, 0.783], ["F", "2a", 0.3804, 0, 0.1366], ["F", "2a", 0.6597, 0, 0.8869], ["F", "2a", 0.6791, 0, 0.4496], ["F", "4b", 0.0099, 0.3497, 0.6342], ["F", "4b", 0.1547, 0.163, 0.5162], ["F", "4b", 0.1725, 0.1732, 0.0171], ["F", "4b", 0.2997, 0.3619, 0.147], ["F", "4b", 0.3541, 0.3225, 0.7928], ["F", "4b", 0.4763, 0.1832, 0.3004]], "relaxed_in": "r²SCAN", "starting_structure": "a calculated one from the Alexandria database"}, "values": {"r²SCAN_gap_without_the_coupling_eV": 6.97, "r²SCAN_gap_with_the_coupling_eV": 6.89, "valence_top_at": "Γ", "conduction_bottom_at": "near k = (0, 0.67, 0)", "valence_spin_splitting_meV": 0, "valence_spin_splitting_coefficient_α_eV_Å": "under 0.05", "conduction_spin_splitting_meV": 11, "conduction_spin_splitting_coefficient_α_eV_Å": "under 0.05"}, "ground_state": {"method": "r²SCAN", "program": "dft", "energy_above_hull_meV_per_atom": 28, "magnetic_order": "none"}, "notes_on_the_results": {"notes": ["Without the coupling, the valence edge at Γ has three levels within 101 meV. With it, the second pair of levels there lies 78 meV lower than the first, and the third 164 meV lower. The closest fit to one threefold level has a split-off energy of 104 meV. That doesn't count as a value, since without the coupling another level lies only 89 meV beyond them, and may be among those pairs.", "Without the coupling, the conduction edge isn't a threefold level that lies clear of the other bands, so it gets no split-off energy.", "Spins at the valence edge: the band's two branches lie within 1 meV of each other. Near Γ they have no splitting that is linear in k, or one with a coefficient under 0.05 eV Å. The fit gives about 0.048, which is too small to be resolved here.", "Spins at the conduction edge: the band's two branches lie 11 meV apart. The edge lies 0.166 Å⁻¹ from the zone-boundary point k = (0, 1, 0), where time reversal makes them meet, and 3.0 meV lower than the band there. Near that point they have no splitting that is linear in k, or one with a coefficient under 0.05 eV Å. The fit gives about 0.035, which is too small to be resolved here."]}, "run_times": {"this_property": ["r²SCAN+SOC single point with band energies (23 atoms, 36 k-points, with a search for the band edges over many further k-points): 73 s on 16 vCPUs (AMD EPYC)."]}}